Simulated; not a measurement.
{"formula": "La4Ni3FeO12", "space_group": "P-1", "property": "magnetic moments under pressure", "method": {"name": "r²SCAN+U (U = 2.4 eV on Ni and 2.5 eV on Fe), from cells of slightly less and more volume with the shape and atoms relaxed, at 0 K", "program": "dft", "known_error": "In our tests of r²SCAN on three strongly magnetic metals, the net moment's fall with pressure was within 12% of the measured one in two of them, but three times too small in YFe₂, and in 29 crystals whose d ln m/d ln V was 1 or more, another meta-GGA found no magnetic order in half, and typically differed by a factor of two in the rest."}, "notes": ["The remaining notes are on the crystal's structure and ground state.", "r²SCAN+U can choose the wrong magnetic order, or give one to a crystal that really has none."], "caution": "Some of these results are doubtful; see the notes after them.", "values": {"log_moment_slope_with_log_volume": 0.56, "hydrostatic_bulk_modulus_GPa": 174}, "structure": {"cell": {"a": 5.428, "b": 5.506, "c": 7.743, "alpha": 90, "beta": 88.83, "gamma": 90}, "sites": [["La", "2i", 0.002, 0.4994, 0.2453], ["La", "2i", 0.4982, 1, 0.7546], ["Ni", "1a", 0, 0, 0], ["Ni", "1b", 0, 0, 0.5], ["Ni", "1e", 0.5, 0.5, 0], ["Fe", "1h", 0.5, 0.5, 0.5], ["O", "2i", 0.0005, 0.9423, 0.7527], ["O", "2i", 0.2223, 0.717, 0.4733], ["O", "2i", 0.2211, 0.2767, 0.9717], ["O", "2i", 0.2776, 0.7795, 0.0277], ["O", "2i", 0.282, 0.223, 0.5278], ["O", "2i", 0.4988, 0.554, 0.7493]], "relaxed_in": "r²SCAN+U (U = 2.4 eV on Ni and 2.5 eV on Fe)", "starting_structure": "a calculated one from the Materials Project"}, "ground_state": {"method": "r²SCAN+U", "program": "dft", "energy_above_hull_meV_per_atom": 2, "magnetic_order": "ferromagnetic"}, "notes_on_the_results": {"notes": ["With 2% less and more volume (steps of 0.02 in ln V), and the shape and atoms relaxed, in the same magnetic order, the pressure changes by +3.65 and −3.31 GPa, which is a bulk modulus of 174 GPa. Each 1% of volume changes a by 0.32%, b by 0.35% and c by 0.33%, and the angles too.", "The integral of the spin density's size, which is 0.45 μB per atom, changes by −1.08% when squeezed and by +1.14% when stretched, so d ln m/d ln V is 0.56. The net moment doesn't change.", "Its elastic constants didn't settle whether the structure is mechanically stable, and these results are for it with its symmetry kept.", "The remaining notes are on the crystal's structure and ground state.", "The crystal comes out as a metal with its U, which suits insulators: a U favours moments, and an order of charges or orbitals that would open a gap can be missed."]}, "run_times": {"this_property": ["r²SCAN+U relaxation in a fixed cell, 11 runs (20 atoms, 378 k-points, spin-polarised): from 2.3 min (5 steps) to 6.6 min (9 steps) on 16 vCPUs (AMD EPYC), summing to 41 min."]}}